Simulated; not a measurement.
{"formula": "Sc7V9O24", "space_group": "P1", "property": "refractive index and optical absorption", "method": {"name": "r²SCAN+U by independent particles, moved to HSE06's gap, without excitons, local fields, phonons or spin–orbit coupling", "program": "dft", "known_error": "We have no test on magnets, and in our tests on 54 other crystals with direct gaps over 1.2 eV, it missed the refractive index measured below the gap by 3% on average."}, "notes": ["The onsets share the error of HSE06's gap. In our tests on seven magnetic oxides of Ti or V, HSE06's gap was 0.9 to 2.2 eV wider than the measured one.", "Coordinates of k are in the reciprocal axes of the conventional cell.", "The remaining notes are on the crystal's structure and ground state.", "In our tests on oxides, the gap in r²SCAN with a U missed measured ones by 0.5 eV on average, and was about as often too wide as too narrow.", "r²SCAN+U can choose the wrong magnetic order, or give one to a crystal that really has none."], "caution": "Some of these results are doubtful; see the notes after them.", "values": {"refractive_index_at_long_wavelengths": 2.11, "electronic_permittivity": 4.46, "refractive_index_at_589_nm": 2.2, "refractive_index_at_589_nm_by_polarisation": {"at 40° from c": 2.16, "at 51° from a": 2.2, "at 33° from b": 2.24}, "birefringence_at_long_wavelengths": 0.052, "birefringence_at_589_nm": 0.085, "abbe_number": null, "onset_of_direct_absorption_at_1_per_μm_eV": 2.58, "onset_above_band_gap_eV": 0.05, "onset_of_direct_absorption_at_10_per_μm_eV": 5.03, "direct_absorption_at_589_nm_per_μm": 0, "efficiency_of_an_ideal_solar_cell_0.5_μm_thick_by_direct_absorption_percent": 10.4}, "structure": {"cell": {"a": 8.275, "b": 8.294, "c": 8.337, "alpha": 109.56, "beta": 109.8, "gamma": 108.78}, "sites": [["Sc", "1a", 0, 0, 0], ["Sc", "1a", 0.0405, 0.2144, 0.7518], ["Sc", "1a", 0.2498, 0.4637, 0.2855], ["Sc", "1a", 0.4938, 0.9976, 0.4994], ["Sc", "1a", 0.5287, 0.7836, 0.8189], ["Sc", "1a", 0.7466, 0.9583, 0.2851], ["Sc", "1a", 0.8196, 0.533, 0.7856], ["V", "1a", 0.0342, 0.7137, 0.2557], ["V", "1a", 0.0669, 0.4973, 0.5665], ["V", "1a", 0.2821, 0.7479, 0.0345], ["V", "1a", 0.286, 0.2492, 0.5353], ["V", "1a", 0.3151, 0.0295, 0.7827], ["V", "1a", 0.5314, 0.2784, 0.3124], ["V", "1a", 0.5671, 0.4929, 0.0681], ["V", "1a", 0.7802, 0.2508, 0.0401], ["V", "1a", 0.7881, 0.7426, 0.5316], ["O", "1a", 0.0099, 0.2604, -0.0016], ["O", "1a", 0.0136, 0.4954, 0.3151], ["O", "1a", 0.0157, 0.2185, 0.4906], ["O", "1a", 0.064, 0.9766, 0.7762], ["O", "1a", 0.0581, 0.4851, 0.8125], ["O", "1a", 0.0618, 0.7933, 0.0564], ["O", "1a", 0.2301, 0.9808, 0.5028], ["O", "1a", 0.2586, 0.2031, 0.2612], ["O", "1a", 0.2629, 0.7759, 0.787], ["O", "1a", 0.292, 0.7134, 0.2711], ["O", "1a", 0.3293, 0.5119, 0.5714], ["O", "1a", 0.3299, 0.2937, 0.8127], ["O", "1a", 0.5035, 0.6965, 0.0257], ["O", "1a", 0.5145, 0.0184, 0.2575], ["O", "1a", 0.5168, 0.5177, 0.2905], ["O", "1a", 0.5547, 0.0158, 0.7649], ["O", "1a", 0.5498, 0.287, 0.5774], ["O", "1a", 0.5456, 0.2291, 0.0674], ["O", "1a", 0.7396, 0.7394, 0.7533], ["O", "1a", 0.7491, 0.9756, 0.5454], ["O", "1a", 0.7744, 0.4727, -0.0041], ["O", "1a", 0.7922, 0.0247, 0.082], ["O", "1a", 0.8149, 0.505, 0.5158], ["O", "1a", 0.8297, 0.7479, 0.3082]], "relaxed_in": "r²SCAN+U (U = 1 eV on V)", "starting_structure": "a calculated one from the Materials Project"}, "ground_state": {"method": "r²SCAN+U", "program": "dft", "energy_above_hull_meV_per_atom": 13, "magnetic_order": "ferromagnetic", "kind_of_order_is_decided_in_this_method": false}, "notes_on_the_results": {"notes": ["Every transition is moved up by 1.49 eV, which makes the least direct gap 2.55 eV, as in HSE06. That is also its band gap, to within 0.02 eV.", "The transition across r²SCAN+U's least direct gap, at the zone-boundary point k = (0.5, 0.5, −0.5), is weak: its Kane energy 2|p|²/m is 0.01 eV, as a mean over polarisations. That is summed over the 2 transitions within about 0.03 eV of the lowest. No transition at that point up to 3.0 eV higher has a mean Kane energy of 1 eV.", "Some polarisation reaches 1 per μm at 2.56 eV, and at 2.70 eV all of them do, a spread of 0.15 eV. The first polarisation lies at 34° from a and the last at 52° from c, 63° apart.", "Up to 10 eV, the mean ε₂, smoothed, has a peak of 1.0 at 3.3 eV.", "The mean index rises by 0.1494 from 656 to 486 nm, for an Abbe number of 8.0, which doesn't count, since the crystal absorbs at or near those wavelengths.", "Sunlight (AM1.5G) offers 5.8 mA/cm² above the band gap of 2.53 eV, of which a film 500 nm thick on a mirror, with no reflection at its front, absorbs 5.1. With only the radiative loss of a perfect absorber with that gap, a film's efficiency would be 10.4%. That is as uncertain as the absorption near the edge.", "The shift exceeds the gap that it corrects, so the strength of the absorption near the edge is uncertain. Where that absorption is strong, the index is uncertain too, even at long wavelengths. In a magnet one shift for all transitions is crude, and those within an ion's own shell, which colour many such crystals, are missing.", "The remaining notes are on the crystal's structure and ground state.", "The magnetic order is undecided, since the lowest states are too close to rank with confidence.", "The gap depends on the order: in r²SCAN+U and on the same k-points, another state, with opposed spins and no net moment, has a gap that is 0.09 eV wider."]}, "run_times": {"this_property": ["HSE06 single point with band energies (40 atoms, 3×3×3 k-mesh, bands at 3 k-points, spin-polarised): 5.0 min on 32 vCPUs (AMD EPYC).", "r²SCAN+U single point with independent-particle optics, 2 runs (40 atoms, 96 k-points, spin-polarised): 9.3 min (1 k-point for the optics, 129 empty bands) and 1.8 h (183 empty bands) on 16 vCPUs.", "Together these used 33 vCPU-hours."]}}